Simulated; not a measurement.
{"formula": "NiIn2Se4", "space_group": "P1", "property": "relaxed structure and formation energy", "method": {"name": "r²SCAN+rVV10", "program": "dft"}, "notes": ["A learned potential took the relaxation's first steps, and DFT finished it. No distortion of lower symmetry was looked for, except any that an order of spins or orbitals brings, so the crystal may be unstable against one.", "The hull is built from a list of measured and predicted phases of these elements, in the same method. Most of those were relaxed by a learned potential and then loosely by DFT, which in a few left the potential's cell as it was.", "In our tests the cohesive energies of 22 transition metals missed by 0.4 eV per atom on average, and a compound carries its elements' errors in proportion.", "A label such as In1 counts that element's sites, in the structure's order.", "The formation energy is relative to ferromagnetic fcc Ni, fcc In and trigonal Se.", "Our list of phases has no other structure of this formula, so none was compared.", "Its gap is called direct or indirect in the zone of the magnetic cell, which is twice as large as the crystal's primitive cell and folds its bands.", "Without a U, the gap in r²SCAN+rVV10 of a compound with moments on an open d shell can be several times too narrow.", "r²SCAN+rVV10 can choose the wrong magnetic order, or give one to a crystal that really has none."], "values": {"formation_energy_eV_per_atom": -0.533, "energy_above_hull_meV_per_atom": 51, "cohesive_energy_eV_per_atom": 3.53, "band_gap_eV": 0.47, "gap_is_direct": false, "least_direct_gap_eV": 0.62, "density_g_per_cm3": 5.51, "volume_Å3_per_atom": 26.03, "magnetic_order": "antiferromagnetic", "kind_of_order_is_decided_in_this_method": true, "net_moment_μB_per_formula_unit": 0.0, "dimensions_of_bonding": 3, "is_polar": true, "nearest_neighbours_Å": {"Ni–Se": 2.39, "In–Se": 2.6}, "neighbours": {"Ni": "4 Se (3 at 2.39 and 1 at 2.40 Å) [NiSe₄ tetrahedron, angles 101 to 127°]", "In1 and In2": "4 Se at 2.60 to 2.62 Å [InSe₄ tetrahedron, angles 103 to 116°]", "Se1, Se2, Se3 and Se4": "1 Ni at 2.39 to 2.40 Å and 2 In at 2.60 to 2.62 Å"}, "shortest_distances_of_other_pairs_Å": {"Ni–In": 3.84, "In–In": 3.96}, "lowest_mixture_of_other_formulas": [{"formula": "In2Se3", "space_group": "I4_1/amd", "share_of_atoms": 0.714, "formation_energy_eV_per_atom": -0.674, "structure_is_by_analogy": true}, {"formula": "NiSe", "space_group": "P6_3/mmc", "share_of_atoms": 0.286, "formation_energy_eV_per_atom": -0.36, "structure_is_from": "the Materials Project"}], "energy_above_that_mixture_meV_per_atom": 51}, "structure": {"cell": {"a": 5.506, "b": 5.706, "c": 6.931, "alpha": 67.49, "beta": 66.91, "gamma": 89.94}, "sites": [["Ni", "1a", 0, 0, 0], ["In", "1a", 0.4731, 0.492, 0.0034], ["In", "1a", 0.7101, 0.2314, 0.5074], ["Se", "1a", 0.0836, 0.6388, 0.271], ["Se", "1a", 0.302, 0.3971, 0.7334], ["Se", "1a", 0.5859, 0.0695, 0.2492], ["Se", "1a", 0.8863, 0.8656, 0.7539]], "relaxed_in": "r²SCAN+rVV10", "before_relaxation": {"source": "a calculated one from the Open Quantum Materials Database", "space_group": "I-4", "cell": {"a": 5.686, "c": 11.653}, "sites": [["Ni", "2a", 0, 0, 0], ["In", "2b", 0, 0, 0.5], ["In", "2c", 0, 0.5, 0.25], ["Se", "8g", 0.2025, 0.2554, 0.8722]]}}, "notes_on_the_results": {"notes": ["The crystal's relaxation began in space group I-4 with 7 atoms in the primitive cell, and didn't keep that symmetry.", "Through its 4 Se, Ni shares corners with 8 In. Through its 4 Se, each In shares corners with 4 Ni and 4 In (In–Se–In 99 to 103°)."], "on_the_method": {"known_error": "On compounds with a large volume per atom in our tests, it missed measured formation enthalpies by 0.06 eV per atom and volumes by 1.7% on average. Its competing phases and elements may have used any of our builds. Put on one zero, their energies agreed within 0.13 meV per atom in nine of ten, but about one magnetic run in fifty ended in another state."}}, "run_times": {"relaxation_and_ground_state": ["The learned potential PET-OMat, first guess at the structure, which DFT may not use (7 atoms): 7 s on 4 vCPUs (AMD EPYC).", "r²SCAN+rVV10 single point (7 atoms, 4×4×4 k-mesh, spin-polarised): 64 s on 4 vCPUs (AMD EPYC).", "r²SCAN+rVV10 single point, 2 runs (14 atoms, 128 k-points, spin-polarised, light settings): 17 to 30 s each on 16 vCPUs (AMD EPYC).", "r²SCAN+rVV10 relaxation (7 atoms, 200 k-points, spin-polarised, 8 steps): 2.4 min on 16 vCPUs (AMD EPYC).", "r²SCAN+rVV10 single point, 3 runs (7 atoms, light settings): from 15 s (245 k-points) to 20 s (256 k-points, spin-polarised) on 4 vCPUs, summing to 54 s.", "r²SCAN+rVV10 single point, 5 runs (spin-polarised): from 18 s (7 atoms, 600 k-points) to 46 s (14 atoms, 126 k-points) on 16 vCPUs (AMD EPYC), summing to 2.9 min.", "r²SCAN+rVV10 relaxation (14 atoms, 64 k-points, spin-polarised, 9 steps): 87 s on 16 vCPUs (AMD EPYC).", "r²SCAN+rVV10 single point with band energies, 3 runs (14 atoms, 126 k-points, spin-polarised): from 47 s (bands at 30 k-points) to 2.0 min (bands at 227 k-points) on 16 vCPUs (AMD EPYC), summing to 3.5 min.", "Together these used 3.1 vCPU-hours."]}}